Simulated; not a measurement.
{"kind": "a ferroelectric domain wall", "material": "ZrO₂", "phase": "the polar orthorhombic phase (Pca2₁), with its long axis a, its polar and spacer layers of oxygen stacked along b, and its polar axis c. Its non-polar parent is taken as the cubic fluorite", "condition": "a bulk crystal strained across its polar axis, by −3% along a and 0% along b, with c relaxed, as in a film", "wall": "180° wall on (010), with the tetragonal pattern kept and the polar layers in register", "domains": "B is A under the operation (−a,b,−c) about a cation's site of the cubic fluorite. The tetragonal pattern is the oxygen columns' alternating shift along a.", "route": "As the wall moves, each oxygen stays within its own tetrahedron of cations.", "method": "Plane-wave PAW DFT at 0 K, with no applied field and no zero-point energy, in the DFT code, whose builds are named with the runs below. The main method is r²SCAN+rVV10, on whose forces the structures were relaxed. The periodic cell has 132 sites and two walls, and is 56 Å long. The learned potential PET-MAD proposed some starts and steps.", "lab_check": "No measured wall energy, barrier or binding energy was found for HfO₂ or ZrO₂, so these values are unchecked. Of the first twelve 180° walls calculated in Hf₀.₅Zr₀.₅O₂, the main method's lowest is the one that is locally Pbca, which is the one that has been imaged (PMC8814215). That is a weak test, since earlier calculations agree. A preprint's line scans find more La at two of HfO₂'s walls than in the domains (arXiv:2603.15041), and our mark, set beforehand, was that La paired with a vacancy binds by over 0.05 eV at more than half of the walls. It does so at four of the six that were calculated, one of them by only 0.07 eV, and the other two give no binding, since the vacancy hops. That too is weak, as it tests only a sign, and our rule for telling a hop was settled after those runs.", "the_same_wall_relaxed_in_other_methods_on_their_own_lattices": {"doubts": ["Some of these results are doubtful; see the notes after them."], "wall_energy_mJ_per_m2": {"r²SCAN": 252.4, "PBEsol": 217.7}, "barrier_to_one_step_mJ_per_m2": {"r²SCAN": 22.8, "PBEsol": 29.4}, "notes_on_the_results": {"doubts": ["In r²SCAN+rVV10 there is no value, since the domains didn't keep their structure.", "In PBEsol: The cell's two walls aren't alike, so the energy rests on their mean, while the step is one's.", "In PBEsol: The step's two ends should be alike, but differ by 12% of its barrier."]}}, "no_result": "On relaxing in r²SCAN+rVV10, the domains didn't keep their structure. The wall or the domains' own phase may be unstable, or the wall too thick for this cell.", "run_times": ["r²SCAN+rVV10 relaxation of the unit cell, with starts or steps proposed by the learned potential PET-MAD, and its Berry phases, 2 runs (12 atoms): 42 to 50 s each on 8 vCPUs (AMD EPYC).", "r²SCAN+rVV10 relaxations and elastic bands of a clean wall in the DFT code, with starts or steps proposed by the learned potential PET-MAD and a rough term for long-range fields (132 atoms): 493 s on 16 vCPUs (Intel Xeon).", "r²SCAN relaxation of the unit cell, with starts or steps proposed by the learned potential PET-MAD, and its Berry phases, 2 runs (12 atoms): 49 s each on 8 vCPUs (AMD EPYC).", "r²SCAN relaxations and elastic bands of a clean wall in the DFT code, with starts or steps proposed by the learned potential PET-MAD and a rough term for long-range fields (132 atoms): 10,720 s on 16 vCPUs (Intel Xeon).", "r²SCAN single points, with a search for lower electronic states (132 atoms): 2,106 s on 16 vCPUs (Intel Xeon).", "PBEsol relaxation of the unit cell, with starts or steps proposed by the learned potential PET-MAD, and its Berry phases, 2 runs (12 atoms): 49 to 51 s each on 8 vCPUs (AMD EPYC).", "PBEsol relaxations and elastic bands of a clean wall in the DFT code, with starts or steps proposed by the learned potential PET-MAD and a rough term for long-range fields (132 atoms): 4,513 s on 16 vCPUs (Intel Xeon).", "PBEsol elastic band in the DFT code, repeated with more images, with starts or steps proposed by the learned potential PET-MAD, 2 runs (132 atoms): 1,471 to 2,218 s each on 16 vCPUs (Intel Xeon).", "PBEsol single points, with a search for lower electronic states (132 atoms): 164 s on 16 vCPUs (Intel Xeon)."]}